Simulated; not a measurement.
{"series": "A free film of tetragonal (P4₂/nmc) HfO2 with (101) faces, 5 layers of cations thick, at its crystal's own lattice, with n × (O added as a peroxide) on each face of the cell", "what_changes": "the number n", "about": "These values are gathered from the members' own records, and the series may have further members that aren't given here. A pair of members is compared in the methods that have both. The methods disagree on it if two put it in opposite orders, each by more than any stated margin, and it's otherwise too close to tell if one is within that margin. Signs are counted likewise. A percentage is null where the mean size is within the margin. Agreement between methods doesn't show that they're right.", "quantities": [{"quantity": "the mean surface energy of its two faces, against free O2 at 0 K, in J/m²", "methods_and_checks": ["Single points, in VASP unless another code is named, on r²SCAN+rVV10 structures that the learned potential PET-MAD searched, at 0 K with static nuclei. One-shot HSE06 is HSE06's energy and levels on r²SCAN+rVV10's orbitals, without self-consistency. It hasn't been checked against measurements. A search with twice the effort, from another seed, found a lower form, by over 0.02 J/m², in 3 of 34 films with an ending or moved ions that keep their phase. The largest gain was 0.09 J/m², or 8% of their mean surface energy. The records give the forms so found, but a film with no such start may have missed as much."], "members": [{"member": "n = 1", "note": "The bare film that its change counts from is only metastable, 0.09 J/m² over one that has left the phase, in r²SCAN+rVV10.", "r²SCAN+rVV10": 1.491, "r²SCAN": 1.281, "PBEsol": 1.161, "LDA": 1.282, "one-shot HSE06": 1.193}, {"member": "n = 4", "note": "A film that we count as having left this phase is 0.17 J/m² lower in r²SCAN+rVV10. Any faces with which it leaves its phase are passed over, so its faces needn't be those that it has at other thicknesses. The bare film that its change counts from is only metastable, 0.09 J/m² over one that has left the phase, in r²SCAN+rVV10.", "r²SCAN+rVV10": 2.308, "r²SCAN": 2.201, "PBEsol": 1.906, "LDA": 1.709, "one-shot HSE06": 2.284}], "agreement": {"margin": 0.02, "all methods": {"on_each_member's_sign": {"agree": 2, "disagree": 0}, "on_each_pair's_order": {"agree": 1, "disagree": 0}}, "r²SCAN against r²SCAN+rVV10": {"on_each_member's_sign": {"agree": 2, "disagree": 0}, "on_each_pair's_order": {"agree": 1, "disagree": 0}, "mean_difference": -0.158, "mean_absolute_difference_as_percent_of_the_mean_size": 8.3, "mean_absolute_difference_in_changes_between_members_as_percent_of_their_mean_size": 12.6}, "PBEsol against r²SCAN+rVV10": {"on_each_member's_sign": {"agree": 2, "disagree": 0}, "on_each_pair's_order": {"agree": 1, "disagree": 0}, "mean_difference": -0.366, "mean_absolute_difference_as_percent_of_the_mean_size": 19.3, "mean_absolute_difference_in_changes_between_members_as_percent_of_their_mean_size": 8.8}, "LDA against r²SCAN+rVV10": {"on_each_member's_sign": {"agree": 2, "disagree": 0}, "on_each_pair's_order": {"agree": 1, "disagree": 0}, "mean_difference": -0.404, "mean_absolute_difference_as_percent_of_the_mean_size": 21.3, "mean_absolute_difference_in_changes_between_members_as_percent_of_their_mean_size": 47.7}, "one-shot HSE06 against r²SCAN+rVV10": {"on_each_member's_sign": {"agree": 2, "disagree": 0}, "on_each_pair's_order": {"agree": 1, "disagree": 0}, "mean_difference": -0.161, "mean_absolute_difference_as_percent_of_the_mean_size": 8.5, "mean_absolute_difference_in_changes_between_members_as_percent_of_their_mean_size": 33.5}}}, {"quantity": "the film's energy over the compound's usual crystal, against free O2 at 0 K, in meV per cation", "methods_and_checks": ["Single points, in VASP unless another code is named, on r²SCAN+rVV10 structures that the learned potential PET-MAD searched, at 0 K with static nuclei. One-shot HSE06 is HSE06's energy and levels on r²SCAN+rVV10's orbitals, without self-consistency. It hasn't been checked against measurements. A search with twice the effort, from another seed, found a lower form, by over 0.02 J/m², in 3 of 34 films with an ending or moved ions that keep their phase. The largest gain was 0.09 J/m², or 8% of their mean surface energy. The records give the forms so found, but a film with no such start may have missed as much."], "members": [{"member": "n = 1", "note": "The bare film that its change counts from is only metastable, 0.09 J/m² over one that has left the phase, in r²SCAN+rVV10.", "r²SCAN+rVV10": 543.7, "r²SCAN": 504.9, "PBEsol": 458.8, "LDA": 472.2, "one-shot HSE06": 488.4}, {"member": "n = 4", "note": "A film that we count as having left this phase is 0.17 J/m² lower in r²SCAN+rVV10. Any faces with which it leaves its phase are passed over, so its faces needn't be those that it has at other thicknesses. The bare film that its change counts from is only metastable, 0.09 J/m² over one that has left the phase, in r²SCAN+rVV10.", "r²SCAN+rVV10": 771.7, "r²SCAN": 761.6, "PBEsol": 666.6, "LDA": 591.3, "one-shot HSE06": 792.7}], "agreement": {"margin": 3.0, "all methods": {"on_each_member's_sign": {"agree": 2, "disagree": 0}, "on_each_pair's_order": {"agree": 1, "disagree": 0}}, "r²SCAN against r²SCAN+rVV10": {"on_each_member's_sign": {"agree": 2, "disagree": 0}, "on_each_pair's_order": {"agree": 1, "disagree": 0}, "mean_difference": -24.5, "mean_absolute_difference_as_percent_of_the_mean_size": 3.7, "mean_absolute_difference_in_changes_between_members_as_percent_of_their_mean_size": 12.6}, "PBEsol against r²SCAN+rVV10": {"on_each_member's_sign": {"agree": 2, "disagree": 0}, "on_each_pair's_order": {"agree": 1, "disagree": 0}, "mean_difference": -95.0, "mean_absolute_difference_as_percent_of_the_mean_size": 14.4, "mean_absolute_difference_in_changes_between_members_as_percent_of_their_mean_size": 8.9}, "LDA against r²SCAN+rVV10": {"on_each_member's_sign": {"agree": 2, "disagree": 0}, "on_each_pair's_order": {"agree": 1, "disagree": 0}, "mean_difference": -126.0, "mean_absolute_difference_as_percent_of_the_mean_size": 19.2, "mean_absolute_difference_in_changes_between_members_as_percent_of_their_mean_size": 47.8}, "one-shot HSE06 against r²SCAN+rVV10": {"on_each_member's_sign": {"agree": 2, "disagree": 0}, "on_each_pair's_order": {"agree": 1, "disagree": 0}, "mean_difference": -17.2, "mean_absolute_difference_as_percent_of_the_mean_size": 5.8, "mean_absolute_difference_in_changes_between_members_as_percent_of_their_mean_size": 33.5}}}, {"quantity": "the film's gap, in eV", "methods_and_checks": ["Single points, in VASP unless another code is named, on r²SCAN+rVV10 structures that the learned potential PET-MAD searched, at 0 K with static nuclei. One-shot HSE06 is HSE06's energy and levels on r²SCAN+rVV10's orbitals, without self-consistency. The crystals' ionisation energies in HSE06, one-shot or self-consistent, against 9 from photoemission on oxides and GaN: 7% off on average (our mark is 10%), and 3 are too large in size; the changes between them are 71% off (mark 50%), and 24 of 27 go the right way. This missed our marks. A search with twice the effort, from another seed, found a lower form, by over 0.02 J/m², in 3 of 34 films with an ending or moved ions that keep their phase. The largest gain was 0.09 J/m², or 8% of their mean surface energy. The records give the forms so found, but a film with no such start may have missed as much. One-shot gaps are wider than self-consistent ones by 10% in TiO2, 32% in CeO2, and within 5% of them in our other compounds that had both."], "members": [{"member": "n = 1", "note": "The bare film that its change counts from is only metastable, 0.09 J/m² over one that has left the phase, in r²SCAN+rVV10.", "r²SCAN+rVV10": 3.75, "one-shot HSE06": 5.1}, {"member": "n = 4", "note": "A film that we count as having left this phase is 0.17 J/m² lower in r²SCAN+rVV10. Any faces with which it leaves its phase are passed over, so its faces needn't be those that it has at other thicknesses. The bare film that its change counts from is only metastable, 0.09 J/m² over one that has left the phase, in r²SCAN+rVV10.", "r²SCAN+rVV10": 3.58, "one-shot HSE06": 5.09}], "agreement": {"margin": 0.05, "one-shot HSE06 against r²SCAN+rVV10": {"on_each_member's_sign": {"agree": 2, "disagree": 0}, "on_each_pair's_order": {"agree": 0, "disagree": 0, "too_close_to_tell": 1}, "mean_difference": 1.43, "mean_absolute_difference_as_percent_of_the_mean_size": 39.0, "mean_absolute_difference_in_changes_between_members_as_percent_of_their_mean_size": 94.1}}}, {"quantity": "the crystal's ionisation energy through the film's faces, as their mean, in eV", "methods_and_checks": ["Single points, in VASP unless another code is named, on r²SCAN+rVV10 structures that the learned potential PET-MAD searched, at 0 K with static nuclei. One-shot HSE06 is HSE06's energy and levels on r²SCAN+rVV10's orbitals, without self-consistency. The crystals' ionisation energies in HSE06, one-shot or self-consistent, against 9 from photoemission on oxides and GaN: 7% off on average (our mark is 10%), and 3 are too large in size; the changes between them are 71% off (mark 50%), and 24 of 27 go the right way. This missed our marks. A search with twice the effort, from another seed, found a lower form, by over 0.02 J/m², in 3 of 34 films with an ending or moved ions that keep their phase. The largest gain was 0.09 J/m², or 8% of their mean surface energy. The records give the forms so found, but a film with no such start may have missed as much. One-shot gaps are wider than self-consistent ones by 10% in TiO2, 32% in CeO2, and within 5% of them in our other compounds that had both."], "members": [{"member": "n = 1", "note": "The bare film that its change counts from is only metastable, 0.09 J/m² over one that has left the phase, in r²SCAN+rVV10.", "r²SCAN+rVV10": 8.28, "one-shot HSE06": 8.98}, {"member": "n = 4", "note": "A film that we count as having left this phase is 0.17 J/m² lower in r²SCAN+rVV10. Any faces with which it leaves its phase are passed over, so its faces needn't be those that it has at other thicknesses. The bare film that its change counts from is only metastable, 0.09 J/m² over one that has left the phase, in r²SCAN+rVV10.", "r²SCAN+rVV10": 8.21, "one-shot HSE06": 8.92}], "agreement": {"margin": 0.05, "one-shot HSE06 against r²SCAN+rVV10": {"on_each_member's_sign": {"agree": 2, "disagree": 0}, "on_each_pair's_order": {"agree": 1, "disagree": 0}, "mean_difference": 0.705, "mean_absolute_difference_as_percent_of_the_mean_size": 8.6, "mean_absolute_difference_in_changes_between_members_as_percent_of_their_mean_size": 14.3}}}, {"quantity": "the energy of the change from the bare film, against free O2 at 0 K, in eV for each (O added as a peroxide)", "methods_and_checks": ["Single points, in VASP unless another code is named, on r²SCAN+rVV10 structures that the learned potential PET-MAD searched, at 0 K with static nuclei. One-shot HSE06 is HSE06's energy and levels on r²SCAN+rVV10's orbitals, without self-consistency. It hasn't been checked against measurements. A search with twice the effort, from another seed, found a lower form, by over 0.02 J/m², in 3 of 34 films with an ending or moved ions that keep their phase. The largest gain was 0.09 J/m², or 8% of their mean surface energy. The records give the forms so found, but a film with no such start may have missed as much."], "members": [{"member": "n = 1", "note": "The bare film that its change counts from is only metastable, 0.09 J/m² over one that has left the phase, in r²SCAN+rVV10.", "r²SCAN+rVV10": -0.185, "r²SCAN": -0.097, "PBEsol": -0.225, "LDA": -0.545, "one-shot HSE06": -0.027}, {"member": "n = 4", "note": "A film that we count as having left this phase is 0.17 J/m² lower in r²SCAN+rVV10. Any faces with which it leaves its phase are passed over, so its faces needn't be those that it has at other thicknesses. The bare film that its change counts from is only metastable, 0.09 J/m² over one that has left the phase, in r²SCAN+rVV10.", "r²SCAN+rVV10": 0.524, "r²SCAN": 0.618, "PBEsol": 0.463, "LDA": 0.161, "one-shot HSE06": 0.754}], "agreement": {"margin": 0.03, "all methods": {"on_each_member's_sign": {"agree": 1, "disagree": 0, "too_close_to_tell": 1}, "on_each_pair's_order": {"agree": 1, "disagree": 0}}, "r²SCAN against r²SCAN+rVV10": {"on_each_member's_sign": {"agree": 2, "disagree": 0}, "on_each_pair's_order": {"agree": 1, "disagree": 0}, "mean_difference": 0.091, "mean_absolute_difference_as_percent_of_the_mean_size": 25.7, "mean_absolute_difference_in_changes_between_members_as_percent_of_their_mean_size": 0.8}, "PBEsol against r²SCAN+rVV10": {"on_each_member's_sign": {"agree": 2, "disagree": 0}, "on_each_pair's_order": {"agree": 1, "disagree": 0}, "mean_difference": -0.0505, "mean_absolute_difference_as_percent_of_the_mean_size": 14.2, "mean_absolute_difference_in_changes_between_members_as_percent_of_their_mean_size": 3.0}, "LDA against r²SCAN+rVV10": {"on_each_member's_sign": {"agree": 2, "disagree": 0}, "on_each_pair's_order": {"agree": 1, "disagree": 0}, "mean_difference": -0.362, "mean_absolute_difference_as_percent_of_the_mean_size": 102.0, "mean_absolute_difference_in_changes_between_members_as_percent_of_their_mean_size": 0.4}, "one-shot HSE06 against r²SCAN+rVV10": {"on_each_member's_sign": {"agree": 1, "disagree": 0, "too_close_to_tell": 1}, "on_each_pair's_order": {"agree": 1, "disagree": 0}, "mean_difference": 0.194, "mean_absolute_difference_as_percent_of_the_mean_size": 54.7, "mean_absolute_difference_in_changes_between_members_as_percent_of_their_mean_size": 10.2}}}, {"quantity": "the mean surface stress, in N/m", "methods_and_checks": ["Single points, in VASP unless another code is named, on r²SCAN+rVV10 structures that the learned potential PET-MAD searched, at 0 K with static nuclei. One-shot HSE06 is HSE06's energy and levels on r²SCAN+rVV10's orbitals, without self-consistency. It hasn't been checked against measurements. A search with twice the effort, from another seed, found a lower form, by over 0.02 J/m², in 3 of 34 films with an ending or moved ions that keep their phase. The largest gain was 0.09 J/m², or 8% of their mean surface energy. The records give the forms so found, but a film with no such start may have missed as much."], "members": [{"member": "n = 1", "note": "The bare film that its change counts from is only metastable, 0.09 J/m² over one that has left the phase, in r²SCAN+rVV10.", "r²SCAN+rVV10": 3.51}, {"member": "n = 4", "note": "A film that we count as having left this phase is 0.17 J/m² lower in r²SCAN+rVV10. Any faces with which it leaves its phase are passed over, so its faces needn't be those that it has at other thicknesses. The bare film that its change counts from is only metastable, 0.09 J/m² over one that has left the phase, in r²SCAN+rVV10.", "r²SCAN+rVV10": 1.14}]}]}